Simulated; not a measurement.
{"formula": "BaZnSe2", "space_group": "P4_2/m", "property": "refractive index and optical absorption", "method": {"name": "r²SCAN+rVV10 by independent particles, moved to HSE06's gap, without excitons, local fields, phonons or spin–orbit coupling", "program": "dft", "known_error": "In our tests on 54 crystals with direct gaps over 1.2 eV, it missed the refractive index measured below the gap by 3% on average, while Abbe numbers were about a quarter too high, and absorption near the edge was often only half the measured."}, "notes": ["The onsets share the error of HSE06's gap. In our tests on 150 semiconductors to which it gave 1 to 4 eV, HSE06 missed the measured gap by 0.3 eV on average, and was up to about 1 eV too narrow in ionic ones.", "The remaining notes are on the crystal's structure and ground state.", "The gap in r²SCAN+rVV10 is typically 20 to 30% too narrow, by our tests."], "caution": "The crystal's structure or ground state is in some doubt; see the notes after the results.", "structure": {"cell": {"a": 7.24, "c": 5.315}, "sites": [["Ba", "2c", 0, 0.5, 0], ["Zn", "2e", 0, 0, 0.25], ["Se", "4j", 0.2568, 0.1367, 0]], "relaxed_in": "r²SCAN+rVV10", "starting_structure": "a calculated one from the Alexandria database"}, "values": {"refractive_index_at_long_wavelengths": 2.13, "electronic_permittivity": 4.55, "refractive_index_at_589_nm": 2.24, "refractive_index_at_589_nm_by_polarisation": {"across c": 2.24, "along c": 2.26}, "birefringence_at_long_wavelengths": 0.019, "birefringence_at_589_nm": 0.022, "abbe_number": 13, "onset_of_direct_absorption_at_1_per_μm_eV": 3.04, "onset_above_band_gap_eV": 0.18, "onset_of_direct_absorption_at_10_per_μm_eV": 4.08, "direct_absorption_at_589_nm_per_μm": 0, "efficiency_of_an_ideal_solar_cell_0.5_μm_thick_by_direct_absorption_percent": 3.8}, "ground_state": {"method": "r²SCAN+rVV10", "program": "dft", "energy_above_hull_meV_per_atom": 150, "magnetic_order": "none"}, "notes_on_the_results": {"notes": ["Every transition is moved up by 0.64 eV, which makes the least direct gap 3.02 eV, as in HSE06. The band gap in HSE06 is 2.86 eV, and without phonons nothing is absorbed between the two.", "The transition across r²SCAN+rVV10's least direct gap, at Γ, is allowed: its Kane energy 2|p|²/m is 4.13 eV, as a mean over polarisations (3.6 across c and 5.1 along c). That is summed over the 3 transitions within about 0.03 eV of the lowest.", "Up to 10 eV, the mean ε₂, smoothed by 0.1 eV, has a peak of 8.7 at 6.3 eV.", "Sunlight (AM1.5G) offers 2.6 mA/cm² above the band gap of 2.86 eV, of which a film 500 nm thick on a mirror, with no reflection at its front, absorbs 1.6 by direct transitions. With only the radiative loss of a perfect absorber with that gap, a film's efficiency would be 3.8%.", "The remaining notes are on the crystal's structure and ground state.", "Another structure of this formula, one built by analogy with a form of BaHgSe₂, in space group Pmc2_1, lies 56 meV per atom below the crystal."]}, "run_times": {"this_property": ["HSE06 single point with band energies (8 atoms, 54 k-points, bands at 4 k-points): 21 s on 16 vCPUs (Intel Xeon).", "r²SCAN+rVV10 single point with independent-particle optics (8 atoms, 72 k-points, 36-point k-mesh for the optics, 112 bands, k·p interpolation between the k-points): 19 s on 4 vCPUs (AMD EPYC).", "r²SCAN+rVV10 single point with independent-particle optics (8 atoms, 72 k-points, 1 k-point for the optics, 27 empty bands): 14 s on 4 vCPUs (AMD EPYC).", "Together these used 7.8 vCPU-minutes."]}}